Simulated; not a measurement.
{"formula": "CaZnSnF6", "space_group": "P312", "property": "Pockels effect", "method": {"name": "r²SCAN perturbation theory for χ⁽²⁾, the Raman tensors, the Born charges and the vibrations at Γ, in a clamped cell at 0 K and at low optical frequency", "program": "The DFT code, with our own scripts for combining those by Veithen, Gonze and Ghosez's formula", "known_error": "In our tests of χ⁽²⁾, from which the electrons' part follows, on 17 crystals with gaps over 1.5 eV in r²SCAN, a main entry was typically 15% from the one measured with infrared light and at worst 3 times it, in NaNO₂, and small entries were far rougher."}, "notes": ["The electrons' response keeps r²SCAN's own gap, which is about 4.3 eV on its k-mesh, though a mesh can miss the band edges. The electrons' part of r doesn't rest on the vibrations, and is given for its own best directions.", "The values leave out spin–orbit coupling.", "The remaining notes are on the crystal's structure and ground state.", "The gap of a halide in r²SCAN is typically 25 to 35% too narrow, by our tests."], "values": {"largest_r_pm_per_V": null, "largest_n3r_pm_per_V": null, "largest_n3r_over_the_permittivity_along_the_field_pm_per_V": null, "largest_electrons_part_pm_per_V": 0.17, "refractive_indices_for_light_polarised": {"across c": 1.639, "along c": 1.634}}, "structure": {"cell": {"a": 5.631, "c": 5.004}, "sites": [["Ca", "1a", 0, 0, 0], ["Zn", "1c", "1/3", "2/3", 0], ["Sn", "1f", "2/3", "1/3", 0.5], ["F", "6l", 0.0322, 0.3606, 0.2238]], "relaxed_in": "r²SCAN", "starting_structure": "a calculated one from the Alexandria database"}, "ground_state": {"method": "r²SCAN", "program": "dft", "energy_above_hull_meV_per_atom": 111, "magnetic_order": "none"}, "notes_on_the_results": {"notes": ["No r is given. A vibration at Γ is imaginary, at 49i cm⁻¹, so in r²SCAN the crystal would distort, unless zero-point motion or heat holds it. The ions' response is given only at a minimum. That vibration's kinetic energy is 78% F and 12% Ca. Moving the atoms along the vibration at 49i cm⁻¹ would lower the space group to P3."]}, "run_times": {"this_property": ["r²SCAN DFPT Raman tensors and χ⁽²⁾ with their ground state (9 atoms, 3×3×3 k-mesh, 150-point k-mesh for the density and further k-points of its own for the field's response): 26 s on 16 vCPUs (Intel Xeon).", "r²SCAN DFPT Γ-point phonons, permittivity and Born charges with their ground state (9 atoms, 80 k-points, further k-points of its own for the field's response): 24 s on 16 vCPUs (Intel Xeon).", "Together these used 13 vCPU-minutes."]}}